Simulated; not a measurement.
{"formula": "HfZrCSe", "space_group": "P-3m1", "property": "Bader charges", "method": {"name": "r²SCAN, with Bader's analysis of the density", "program": "our DFT code", "known_error": "In our tests on over 100 crystals, our DFT code's and VASP's mean charges of an element differed by 0.01 e in the median, and by about 0.3 e at most, in perchlorates, where our DFT code's match a calculation with all the electrons."}, "notes": ["Sites are numbered by element in the order of the structure's list, and are given only where an element's atoms differ by 0.05 e or more.", "A Bader charge is not an oxidation state: in a salt it's usually smaller, and in an alloy it also counts how the atoms share the space.", "Our own script averages the atoms' charges, and gives any maximum of the density on a bond between two like atoms of a non-metal or metalloid to those atoms.", "Electrons between the atoms, as in an electride, count as an atom's unless the density has a maximum there.", "The values leave out spin–orbit coupling."], "structure": {"cell": {"a": 3.458, "c": 12.493}, "sites": [["Hf", "2d", "1/3", "2/3", 0.094], ["Zr", "2d", "1/3", "2/3", 0.4039], ["C", "1a", 0, 0, 0], ["C", "1b", 0, 0, 0.5], ["Se", "2d", "1/3", "2/3", 0.7537]], "relaxed_in": "r²SCAN", "starting_structure": "a calculated one from the Open Quantum Materials Database"}, "values": {"mean_charges_e": {"Hf": 1.83, "Zr": 1.75, "C": -2.26, "Se": -1.32}, "charges_of_unlike_sites_e": {"C1": -2.29, "C2": -2.23}, "mean_basin_volumes_Å3": {"Hf": 12.7, "Zr": 13.1, "C": 15.1, "Se": 23.8}}, "ground_state": {"method": "r²SCAN", "program": "our DFT code", "energy_above_hull_meV_per_atom": 1, "magnetic_order": "none"}, "run_times": {"this_property": ["Our DFT code, r²SCAN single point with Bader charges (8 atoms, 784 k-points): 23 s on 4 vCPUs (AMD EPYC)."]}}